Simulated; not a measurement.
{"formula": "La5NiZn4", "space_group": "P4/mmm", "property": "orbital make-up of the electronic states", "method": {"name": "r²SCAN, with Löwdin's projections of the states", "program": "our DFT code", "known_error": "In our tests on 61 crystals, our DFT code and VASP agreed within 0.05 eV on a centre and 1 point on a share nine times in ten, but another choice of orbitals often changes a share by 10 to 60% of itself, and typically moves a centre by 0.1 eV, or by 0.3 for an early metal's d and 0.7 for a metal's p."}, "notes": ["Our DFT code projects the states on free atoms' orbitals, made orthogonal by Löwdin's method, and our own script averages over energy, so counts and shares are approximate.", "A shell's centre is the mean energy of the middle 80% of its filled states, over all its element's atoms, and its marks are the means around their 10% and 90% points. Its count includes its share of the bonds, so a formally empty shell has one too.", "In our tests against measurement (in arXiv:1505.05245 and arXiv:2007.11150), r²SCAN put the d states of Zn and Cd 1.6 to 3.2 eV too high.", "Energies are from the Fermi level, and states are counted down to −12 eV, or −17 for La 5d and Zn 3d. A shell may have gaps between its marks, so its centre is a mean and needn't be a level. Weight in a distant band can pull a mark far out, and the centre too.", "Densities of states are of both spins, and are converged to about 5%, except beside narrow peaks and in dips. Those at the Fermi level are averaged over about 0.1 eV, so beside a steep edge they take in its tail.", "The rest of the states lies in shells that aren't named, such as most elements' outer s, or in no orbital, as between the atoms. Most metals' empty p shells aren't projected on, so their neighbours' counts and shares take in part of that weight.", "The d shell of La is wide enough to take in part of the neighbours' states, so its weight in the filled states and at the Fermi level can be too high.", "The f shell of La is empty in the free atom, so its count is mixed in from other states, and its weight in the filled states and at the Fermi level depends much on the projection."], "values": {"filled_shells": {"La 5d": {"electrons_per_atom": 2.6, "centre_eV": -1.66, "lower_mark_eV": -4.3, "upper_mark_eV": -0.2}, "La 4f": {"electrons_per_atom": 0.2, "centre_eV": -1.03, "lower_mark_eV": -3.4, "upper_mark_eV": -0.1}, "Ni 3d": {"electrons_per_atom": 8.8, "centre_eV": -1.63, "lower_mark_eV": -2.0, "upper_mark_eV": -0.9}, "Zn 3d": {"electrons_per_atom": 9.9, "centre_eV": -7.19, "lower_mark_eV": -7.3, "upper_mark_eV": -7.1}}, "states_at_the_fermi_level_per_eV_per_atom": 0.86, "mean_states_per_eV_per_atom_in_ranges_from_the_fermi_level": {"−1.5 to 0 eV": 0.86, "−0.3 to 0 eV": 0.93, "0 to 0.3 eV": 0.9, "0 to 1.5 eV": 1.0}, "shares_at_the_fermi_level_percent": {"La 5d": 68, "La 4f": 7, "Ni 3d": 5, "Zn 3d": 1, "the rest": 19}, "states_at_the_fermi_level_per_eV_per_atom_of_its_element": {"La 5d": 1.17, "La 4f": 0.12, "Ni 3d": 0.44, "Zn 3d": 0.018}}, "structure": {"cell": {"a": 3.704, "c": 18.603}, "sites": [["La", "1a", 0, 0, 0], ["La", "2g", 0, 0, 0.2033], ["La", "2g", 0, 0, 0.411], ["Ni", "1d", 0.5, 0.5, 0.5], ["Zn", "2h", 0.5, 0.5, 0.1016], ["Zn", "2h", 0.5, 0.5, 0.3047]], "relaxed_in": "r²SCAN", "starting_structure": "a calculated one from the Alexandria database"}, "ground_state": {"method": "r²SCAN", "program": "our DFT code", "energy_above_hull_meV_per_atom": 24, "magnetic_order": "none"}, "repeats": [{"of": "the analysis of the shells", "report": ["Our own script projected VASP's r²SCAN states of our DFT code's structure on free atoms' orbitals, made orthogonal by Löwdin's method, so counts and shares are approximate.", "Filled states per atom, of the shells that this analysis covers, with their centre, and in brackets their mean energies around the 10% and the 90% mark: La 5d, 2.6 electrons at −1.65 eV (−4.20 to −0.21); La 4f, 0.2 electrons at −1.03 eV (−3.38 to −0.15); Ni 3d, 8.8 electrons at −1.62 eV (−2.01 to −0.94); Zn 3d, 9.9 electrons at −7.20 eV (−7.27 to −7.11).", "Energies are from the Fermi level, and states are counted down to −12 eV, or −17 for La 5d and Zn 3d. A shell may have gaps between its marks, and a little weight in a distant band can pull either one far out. The d shell of La is wide enough to take in part of its neighbours' states, so its count can be too high. The f shell of La is empty in the free atom, so what is counted in it is mixed in from other states, and depends much on the projection."]}, {"of": "the analysis of the Fermi level", "report": ["Our own script projected VASP's r²SCAN states of our DFT code's structure on free atoms' orbitals, made orthogonal by Löwdin's method, so counts and shares are approximate.", "States at the Fermi level, per eV and per atom of each element: La 5d 1.117, La 4f 0.126, Ni 3d 0.416 and Zn 3d 0.015. So the states there are 68% La 5d, 8% La 4f, 5% Ni 3d, 1% Zn 3d and 18% in other orbitals. The d shell of La is wide enough to take in part of its neighbours' states, so its share can be too high. The f shell of La is empty in the free atom, so its share depends much on the projection.", "All the states, of both spins, per eV and atom: 0.820 at the Fermi level. Below it they average 0.926 over 0.3 eV and 0.864 over 1.5 eV, and above it 0.893 and 0.985.", "Within 1.5 eV of the Fermi level, and averaged over about 0.1 eV, that density is highest (1.62) at +1.35 eV. It is lowest (0.66) at −1.30 eV."]}], "notes_on_the_results": {"notes": ["Within 1.5 eV of the Fermi level the density of states, per eV and atom and averaged over about 0.1 eV, is highest (1.67) at +1.35 eV. Within 1.5 eV of the Fermi level it is lowest (0.66) at −1.30 eV."]}, "run_times": {"this_property": ["Our DFT code, r²SCAN single point with density of states (10 atoms, 300 k-points, 1,296-point k-mesh for the density of states): 22 s on 16 vCPUs (AMD EPYC)."]}}